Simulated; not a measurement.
{"formula": "NaCuThS3", "space_group": "Cmcm", "property": "refractive index and optical absorption", "method": {"name": "r²SCAN by independent particles, moved to HSE06's gap, without excitons, local fields, phonons or spin–orbit coupling", "program": "dft", "known_error": "In our tests on 54 crystals with direct gaps over 1.2 eV, it missed the refractive index measured below the gap by 3% on average, while Abbe numbers were about a quarter too high, and absorption near the edge was often only half the measured."}, "notes": ["The onsets share the error of HSE06's gap. In our tests on 80 compounds of Cu or Ag, HSE06 missed the measured gap by 0.35 eV on average, and was usually too narrow.", "Coordinates of k are in the reciprocal axes of the conventional cell.", "The remaining notes are on the crystal's structure and ground state.", "r²SCAN puts Cu's and Ag's filled d levels too high, so such a compound's gap is typically 0.6 to 1.1 eV too narrow, and can close."], "values": {"refractive_index_at_long_wavelengths": 2.38, "electronic_permittivity": 5.68, "refractive_index_at_589_nm": 2.53, "refractive_index_at_589_nm_by_polarisation": {"along a": 2.6, "along b": 2.36, "along c": 2.61}, "birefringence_at_long_wavelengths": 0.207, "birefringence_at_589_nm": 0.251, "abbe_number": 12, "onset_of_direct_absorption_at_1_per_μm_eV": 3.17, "onset_above_band_gap_eV": 0.34, "onset_of_direct_absorption_at_10_per_μm_eV": 3.76, "direct_absorption_at_589_nm_per_μm": 0, "efficiency_of_an_ideal_solar_cell_0.5_μm_thick_by_direct_absorption_percent": 3.0}, "structure": {"cell": {"a": 4.023, "b": 12.771, "c": 10.606}, "sites": [["Na", "4c", 0, 0.2502, 0.25], ["Cu", "4c", 0, 0.5267, 0.25], ["Th", "4a", 0, 0, 0], ["S", "4c", 0, 0.9227, 0.25], ["S", "8f", 0, 0.3646, 0.5771]], "relaxed_in": "r²SCAN", "starting_structure": "a calculated one from the Alexandria database"}, "ground_state": {"method": "r²SCAN", "program": "dft", "energy_above_hull_meV_per_atom": 4, "magnetic_order": "none"}, "notes_on_the_results": {"notes": ["Every transition is moved up by 0.70 eV, which makes the least direct gap 2.90 eV, as in HSE06. The band gap in HSE06 is 2.83 eV, and without phonons nothing is absorbed between the two.", "The transition across r²SCAN's least direct gap, at the zone-boundary point k = (0, 1, 0), is forbidden or nearly so: its Kane energy 2|p|²/m is under 0.01 eV. The first transition at that point whose mean Kane energy is 1 eV or more lies 0.67 eV higher.", "Some polarisation reaches 1 per μm at 3.08 eV, and at 3.48 eV all of them do, a spread of 0.40 eV. By axis, it is first reached at 3.48 eV along a, 3.08 eV along b and 3.25 eV along c.", "Up to 10 eV, the mean ε₂, smoothed by 0.1 eV, has peaks of 8.2 at 4.4 eV, 6.5 at 6.8 eV and 6.6 at 8.1 eV.", "Sunlight (AM1.5G) offers 2.9 mA/cm² above the band gap of 2.83 eV, of which a film 500 nm thick on a mirror, with no reflection at its front, absorbs 1.3 by direct transitions. With only the radiative loss of a perfect absorber with that gap, a film's efficiency would be 3.0%."]}, "run_times": {"this_property": ["HSE06 single point (12 atoms, 48 k-points): 18 s on 16 vCPUs (Intel Xeon).", "r²SCAN single point with independent-particle optics (12 atoms, 80 k-points, 40-point k-mesh for the optics, 134 bands, k·p interpolation between the k-points): 2.1 min on 4 vCPUs (Intel Xeon).", "r²SCAN single point with independent-particle optics (12 atoms, 80 k-points, 1 k-point for the optics, 45 empty bands): 42 s on 4 vCPUs (Intel Xeon).", "Together these used 16 vCPU-minutes."]}}